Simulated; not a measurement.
{"material": "amorphous SiO₂/largely crystalline HfO₂ with an oxide layer of 50% Ca and 50% U", "family": "dipole layers between amorphous silica and largely crystalline hafnia", "design": {"dopant": "U", "codopant": "Ca", "share": 50}, "added_cations_1e14_per_cm2": {"Ca": 3.63, "U": 3.63}, "method": "Learned potentials made this structure. NEP89 quenched the two films, and PET-MAD relaxed them, and then, with every mass set to 25 u, melted the middle of the stack at 5000 K, held it at 3200 K for 4.5 ps, cooled it to 1400 K in 9 ps and then to 100 K, and relaxed it. r²SCAN at 500 eV (PAW, Γ point, dipole correction) then relaxed it for up to 12 steps, towards 0.12 eV/Å. Atoms tagged 0 stayed where the potentials put them, and those tagged 2 moved as one body. The undoped stacks' and crystalline oxides' values were calculated beforehand in the DFT code, with the same PAW files. A threshold shift is the vacuum step of a blank, which is the same stack with a layer of HfO₂, less this stack's.", "check_against_measurements": "This method missed its check: for six elements, differences between mean shifts were 0.32 V off, where 0.25 was allowed and predicting no change gives 0.44. That supports a large change's direction, and not its size. The other quantities are unchecked. No measured shift was compared for Ca. No measured shift was compared for U.", "limits": "There is no silicon channel, gate metal or fixed charge, and the layer was put at the interface by hand. The potentials have no explicit long-range electrostatics. PET-MAD's energies favour large dipoles more than r²SCAN's do, so it probably exaggerates differences between layers. The slab's free faces can set its gap. The melt's height is fixed by an assumed volume for each oxide, which the added thickness mostly repeats.", "note": "This is one small glass. Its step scatters from glass to glass by 0.6 to 1.2 V, depending on the layer, so only the mean of many is a prediction. A state's shares are as the DFT code divides it among the atoms, and another division would give other shares.", "zero_of_the_shifts": "The blank only adds HfO₂ to HfO₂, which should shift nothing, yet its vacuum step lies 0.26 ± 0.05 V from that of the stack with no layer, for an unknown cause. So the zero of these shifts is unsure by about that much, and those from the blank were mostly more negative than the measured ones.", "threshold_shift_of_all_cells_V": {"mean": -0.321, "standard_error": 0.074, "cells": 124, "mean_from_the_stack_with_no_layer": -0.041}, "r2SCAN": {"vacuum_step_hafnia_less_silica_eV": -1.934, "slab_gap_eV": 0.61, "highest_filled_state_shares": {"Si": 0.03, "O": 0.94, "Hf": 0.0, "Ca": 0.03, "U": 0.0}, "lowest_empty_state_shares": {"Si": 0.0, "O": 0.1, "Hf": 0.0, "Ca": 0.0, "U": 0.9}, "threshold_shift_V": -0.467, "largest_force_left_eV_per_angstrom": 0.298, "dopants": {"Ca": {"effective_coordination_number": 4.13, "oxygen_bond_angstrom": 2.334, "share_of_its_oxygens_on_Si": 0.93, "share_of_its_oxygens_on_Hf": 0.29}, "U": {"effective_coordination_number": 4.23, "oxygen_bond_angstrom": 1.993, "share_of_its_oxygens_on_Si": 0.21, "share_of_its_oxygens_on_Hf": 0.74}}, "Si_O_Si_bridges": 37, "oxygens_on_one_Si": 22, "O_O_bonds": 0}, "structure_from_the_learned_potentials": {"cell_angstrom": [10.5, 10.5, 29.0], "elements": "Si O O O O O Si Si Si O O Si O O O O Si O Si O O Si Si O O O Si O O Si O O Si Si O Si O Si O O Si Si Si O O O O O Si O O O O O O O O O Si O O O Si O Si O Si O O O Si O Hf Hf Hf O O O O O O O O O O O O Hf Hf Hf O O Hf Hf Hf O Hf Hf O Hf Hf O O O O O Hf O O O Hf Hf O Hf O O O Hf O Hf O O O O O O O O Hf O O O O O O Hf Hf Hf O Hf O O O O O Ca U O O U O Ca O U O Ca O O O O O O O U O O Ca O", "tags": "111000101110100101011000000101000111100011001001010100101011011010010101222211222112211111121122212121211122111121112212211112222212212122211122111111111111111111111111", "positions_angstrom": [[10.125, 5.42, 11.028], [9.07, 5.311, 9.653], [3.55, 2.249, 10.663], [1.648, 9.165, 5.433], [3.771, 7.743, 5.055], [7.476, 1.032, 5.696], [7.543, 3.057, 16.133], [8.667, 5.42, 8.109], [6.486, 8.928, 14.186], [8.27, 9.737, 16.049], [4.305, 6.655, 18.111], [5.131, 8.196, 5.842], [10.428, 0.798, 15.874], [7.151, 5.95, 7.99], [3.136, 3.356, 6.999], [5.874, 5.951, 12.819], [9.757, 3.975, 6.087], [1.008, 6.344, 10.709], [4.71, 3.02, 6.971], [3.317, 6.902, 12.229], [2.451, 3.975, 9.233], [0.182, 9.459, 6.049], [2.316, 7.725, 5.752], [6.136, 0.165, 7.719], [9.752, 8.157, 5.712], [8.655, 4.036, 7.276], [6.038, 0.501, 6.159], [2.891, 0.367, 12.132], [9.465, 2.635, 5.282], [2.296, 7.298, 10.993], [4.958, 1.707, 6.033], [1.26, 6.576, 5.332], [10.224, 6.617, 5.897], [4.245, 0.899, 11.31], [0.873, 3.011, 17.531], [4.048, 3.496, 9.683], [10.474, 0.49, 10.01], [5.891, 5.716, 7.001], [1.317, 1.88, 8.3], [0.708, 3.971, 6.804], [6.309, 0.002, 9.368], [4.69, 6.956, 13.12], [0.189, 0.71, 8.459], [9.818, 6.382, 7.468], [7.057, 1.307, 10.125], [0.458, 9.828, 7.625], [9.933, 0.17, 5.334], [4.791, 4.662, 10.377], [9.016, 1.282, 6.05], [3.317, 7.484, 9.71], [6.062, 6.858, 5.827], [8.059, 2.02, 15.001], [9.345, 1.273, 7.67], [4.539, 5.926, 7.892], [4.781, 10.478, 10.08], [2.402, 7.455, 7.362], [0.522, 3.328, 15.122], [9.585, 5.311, 5.159], [1.701, 9.811, 12.641], [7.195, 9.245, 9.76], [4.741, 8.423, 7.413], [5.522, 1.325, 12.217], [0.88, 2.124, 16.113], [5.104, 2.772, 8.515], [7.017, 1.894, 11.684], [5.697, 9.625, 5.336], [1.774, 3.389, 7.869], [0.104, 3.946, 11.355], [5.662, 4.224, 6.401], [9.05, 6.1, 12.011], [3.788, 7.325, 8.169], [7.217, 3.459, 11.88], [4.498, 4.453, 23.505], [7.998, 9.706, 23.523], [6.247, 1.789, 22.408], [7.998, 0.674, 22.131], [0.955, 8.516, 18.699], [0.937, 0.614, 18.608], [6.249, 8.412, 23.892], [4.499, 3.2, 21.92], [8.001, 8.455, 21.938], [6.832, 4.379, 15.548], [7.919, 9.287, 13.494], [6.245, 5.601, 23.938], [6.244, 0.355, 23.944], [5.875, 9.82, 19.979], [6.205, 1.895, 20.236], [10.319, 4.756, 16.461], [4.703, 8.146, 19.508], [8.06, 6.198, 19.43], [6.418, 7.191, 20.238], [4.498, 0.673, 22.123], [8.966, 0.4, 14.234], [8.616, 7.778, 16.462], [4.497, 9.708, 23.52], [0.997, 0.674, 22.124], [0.997, 4.455, 23.51], [7.834, 2.51, 19.183], [4.5, 8.453, 21.936], [6.499, 10.322, 17.013], [7.996, 4.453, 23.508], [3.293, 9.653, 19.698], [2.747, 0.358, 23.941], [5.759, 8.582, 17.638], [1.469, 5.949, 16.96], [7.418, 4.392, 19.439], [2.749, 7.043, 22.417], [9.744, 3.161, 23.883], [8.778, 3.4, 17.168], [1.487, 4.612, 19.591], [4.494, 0.878, 19.694], [1.228, 9.919, 20.214], [9.75, 8.414, 23.893], [7.979, 9.475, 19.938], [9.794, 6.844, 20.379], [7.246, 6.302, 17.485], [7.998, 5.929, 22.125], [9.747, 1.792, 22.412], [0.27, 0.072, 12.95], [9.749, 7.044, 22.418], [2.749, 5.602, 23.938], [3.841, 2.773, 18.543], [2.758, 7.104, 20.234], [9.783, 9.998, 20.492], [2.537, 1.495, 20.356], [2.749, 3.162, 23.876], [0.993, 3.201, 21.926], [9.749, 0.357, 23.945], [2.748, 1.79, 22.406], [7.997, 3.202, 21.923], [8.478, 8.208, 18.491], [9.747, 5.602, 23.938], [0.999, 5.926, 22.124], [5.884, 10.106, 15.119], [0.998, 8.452, 21.936], [1.155, 9.955, 16.97], [0.998, 9.708, 23.519], [6.248, 7.044, 22.416], [6.246, 3.16, 23.877], [1.046, 2.639, 19.516], [1.21, 6.147, 14.161], [4.524, 2.317, 15.002], [4.499, 5.926, 22.119], [2.748, 8.414, 23.89], [0.081, 8.454, 16.107], [8.86, 9.746, 11.083], [1.961, 7.346, 15.251], [1.594, 8.723, 11.429], [8.244, 1.101, 12.459], [5.477, 6.291, 16.519], [5.338, 8.471, 13.129], [1.147, 2.146, 11.123], [9.688, 2.309, 20.08], [4.205, 2.527, 16.724], [2.116, 9.049, 14.005], [6.771, 5.376, 10.775], [2.667, 8.627, 16.531], [4.675, 0.567, 17.707], [2.263, 1.249, 16.256], [7.851, 0.458, 18.57], [4.33, 4.663, 16.517], [9.8, 5.737, 18.221], [6.547, 2.241, 17.182], [1.108, 6.477, 19.155], [9.239, 6.062, 15.497], [4.152, 6.791, 14.73], [7.85, 5.011, 13.562], [6.85, 7.605, 15.209]]}, "structure_after_r2SCAN": {"cell_angstrom": [10.5, 10.5, 29.0], "elements": "Si O O O O O Si Si Si O O Si O O O O Si O Si O O Si Si O O O Si O O Si O O Si Si O Si O Si O O Si Si Si O O O O O Si O O O O O O O O O Si O O O Si O Si O Si O O O Si O Hf Hf Hf O O O O O O O O O O O O Hf Hf Hf O O Hf Hf Hf O Hf Hf O Hf Hf O O O O O Hf O O O Hf Hf O Hf O O O Hf O Hf O O O O O O O O Hf O O O O O O Hf Hf Hf O Hf O O O O O Ca U O O U O Ca O U O Ca O O O O O O O U O O Ca O", "tags": "111000101110100101011000000101000111100011001001010100101011011010010101222211222112211111121122212121211122111121112212211112222212212122211122111111111111111111111111", "positions_angstrom": [[10.261, 5.58, 10.94], [9.161, 5.261, 9.626], [3.539, 2.096, 10.618], [1.648, 9.165, 5.433], [3.771, 7.743, 5.055], [7.476, 1.032, 5.696], [8.02, 2.891, 15.835], [8.667, 5.42, 8.109], [6.985, 8.635, 13.88], [8.839, 9.374, 15.709], [5.104, 6.11, 17.804], [5.131, 8.196, 5.842], [10.878, 0.542, 15.512], [7.151, 5.95, 7.99], [3.136, 3.356, 6.999], [6.249, 5.779, 12.449], [9.757, 3.975, 6.087], [1.247, 6.28, 10.594], [4.71, 3.02, 6.971], [3.566, 6.845, 12.207], [2.413, 3.927, 9.263], [0.182, 9.459, 6.049], [2.316, 7.725, 5.752], [6.136, 0.165, 7.719], [9.752, 8.157, 5.712], [8.655, 4.036, 7.276], [6.038, 0.501, 6.159], [3.201, 0.207, 12.179], [9.465, 2.635, 5.282], [2.488, 7.242, 10.995], [4.958, 1.707, 6.033], [1.26, 6.576, 5.332], [10.224, 6.617, 5.897], [4.405, 0.83, 11.241], [1.383, 2.731, 17.005], [3.984, 3.397, 9.693], [10.492, 0.444, 10.008], [5.891, 5.716, 7.001], [1.317, 1.88, 8.3], [0.708, 3.971, 6.804], [6.428, -0.069, 9.308], [5.098, 6.773, 12.841], [0.189, 0.71, 8.459], [9.818, 6.382, 7.468], [7.141, 1.284, 9.948], [0.458, 9.828, 7.625], [9.933, 0.17, 5.334], [4.643, 4.568, 10.471], [9.016, 1.282, 6.05], [3.445, 7.539, 9.725], [6.062, 6.858, 5.827], [8.455, 1.817, 14.733], [9.345, 1.273, 7.67], [4.539, 5.926, 7.892], [4.918, 10.372, 10.048], [2.402, 7.455, 7.362], [0.935, 3.036, 14.583], [9.585, 5.311, 5.159], [1.956, 9.796, 12.671], [7.334, 9.172, 9.644], [4.741, 8.423, 7.413], [5.702, 1.317, 12.079], [1.343, 1.869, 15.594], [5.104, 2.772, 8.515], [7.226, 1.738, 11.521], [5.697, 9.625, 5.336], [1.774, 3.389, 7.869], [-0.012, 4.137, 11.574], [5.662, 4.224, 6.401], [9.335, 6.565, 11.786], [3.788, 7.325, 8.169], [7.522, 3.29, 11.733], [5.189, 4.094, 23.063], [8.689, 9.347, 23.081], [6.939, 1.43, 21.966], [8.689, 0.315, 21.689], [1.622, 8.087, 18.365], [1.73, 0.22, 18.022], [6.94, 8.052, 23.45], [5.19, 2.841, 21.478], [8.693, 8.096, 21.496], [7.305, 4.22, 15.208], [8.391, 8.977, 13.154], [6.937, 5.242, 23.496], [6.936, -0.004, 23.502], [6.547, 9.486, 19.526], [6.858, 1.556, 19.819], [10.863, 4.511, 15.958], [5.362, 7.747, 19.109], [8.701, 5.902, 19.04], [7.054, 6.833, 19.846], [5.189, 0.314, 21.681], [9.263, 0.19, 13.934], [9.194, 7.426, 16.111], [5.188, 9.349, 23.078], [1.688, 0.315, 21.682], [1.689, 4.096, 23.068], [8.487, 2.25, 18.801], [5.191, 8.094, 21.495], [7.08, 9.942, 16.728], [8.687, 4.094, 23.067], [3.984, 9.273, 19.292], [3.439, -0.002, 23.499], [6.244, 8.232, 17.23], [2.088, 5.595, 16.525], [8.047, 4.11, 19.083], [3.44, 6.684, 21.975], [10.435, 2.802, 23.442], [9.328, 3.25, 16.753], [1.993, 4.292, 19.107], [5.151, 0.5, 19.332], [1.94, 9.624, 19.744], [10.442, 8.055, 23.452], [8.675, 9.252, 19.56], [10.462, 6.48, 19.941], [7.823, 6.006, 17.129], [8.69, 5.57, 21.683], [10.438, 1.433, 21.97], [0.561, 0.141, 12.801], [10.44, 6.686, 21.976], [3.441, 5.243, 23.496], [4.084, 2.462, 18.093], [3.469, 6.702, 19.788], [10.497, 9.754, 20.035], [3.166, 1.077, 19.928], [3.44, 2.803, 23.434], [1.684, 2.842, 21.484], [10.44, -0.002, 23.503], [3.439, 1.432, 21.965], [8.688, 2.843, 21.481], [9.02, 7.953, 18.134], [10.439, 5.243, 23.496], [1.69, 5.567, 21.682], [6.522, 9.88, 14.809], [1.689, 8.093, 21.494], [1.787, 9.704, 16.26], [1.689, 9.349, 23.077], [6.94, 6.685, 21.975], [6.938, 2.8, 23.435], [1.772, 2.286, 18.95], [1.624, 5.787, 13.918], [5.322, 1.965, 14.706], [5.19, 5.568, 21.678], [3.439, 8.055, 23.448], [0.661, 8.038, 15.833], [9.089, 9.196, 10.906], [2.509, 6.993, 14.904], [1.761, 8.581, 11.605], [8.422, 0.846, 12.223], [6.065, 5.867, 16.122], [5.736, 8.282, 12.9], [0.939, 2.162, 11.231], [10.417, 2.0, 19.559], [4.724, 2.208, 16.339], [2.25, 9.181, 14.152], [6.735, 4.937, 10.474], [3.277, 8.165, 16.199], [5.291, 0.312, 17.325], [2.779, 1.078, 15.603], [8.48, 0.208, 18.142], [4.773, 4.338, 16.018], [10.372, 5.619, 17.672], [7.048, 2.189, 16.967], [1.749, 6.159, 18.728], [9.691, 5.748, 15.032], [4.657, 6.487, 14.448], [8.409, 4.933, 13.134], [7.352, 7.286, 14.849]]}, "run_times": ["melt and quench of 2 cells with the learned potential PET-MAD, 64 runs (168 atoms): 3,967 to 7,503 s each on 4 vCPUs (AMD EPYC).", "r²SCAN relaxation, 128 runs (168 atoms): 435 to 2,648 s each on 16 vCPUs (AMD EPYC, Intel Xeon).", "HSE06 single point, 4 runs (168 atoms): 721 to 2,052 s each on 16 vCPUs (AMD EPYC, Intel Xeon)."]}